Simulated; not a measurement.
{"formula": "Mg4IrZn2", "space_group": "R-3m", "property": "optical response and colour of a metal", "method": {"name": "r²SCAN", "program": "dft", "known_error": "In our tests on 21 metals, its reflectance near 633 nm missed the measured one by 4 percentage points in the median, but by 19 to 28 in copper, TiN and AuAl₂, and in an earlier test by 38 in VN."}, "notes": ["The spectrum is that of independent particles, without local fields or spin–orbit coupling. The free electrons' damping isn't calculated, but taken as 0.1 eV. The transitions between bands are smeared by 0.1 eV, and their lifetimes, which would smooth peaks and dips, are left out.", "A reflectance is a flat surface's at normal incidence, and the colour is that of its mirror reflection in daylight. They and ε are means over polarisations. The film is free-standing and has that mean ε, and the sunlight is AM1.5G. The sphere is far smaller than the wavelength, and a value for a range is a mean over photon energy.", "The lowest plasmon is taken as the first energy at which ε₁ rises through zero with an ε₂ under 2, or under 5 if that zero is sharp. The strongest peak of energy loss can lie far higher. Over 8 eV ε₁ often grazes zero, so the plasmon can be many eV wide, and another zero could have counted. Its energy hasn't been tested against measurement."], "structure": {"cell": {"a": 4.465, "c": 21.686}, "sites": [["Mg", "6c", 0, 0, 0.1263], ["Mg", "6c", 0, 0, 0.3754], ["Ir", "3a", 0, 0, 0], ["Zn", "6c", 0, 0, 0.2554]], "relaxed_in": "r²SCAN", "starting_structure": "a calculated one from the Alexandria database"}, "values": {"unscreened_plasma_energy_of_free_electrons_eV": 5.02, "least_unscreened_plasma_energy_over_polarisations_eV": 3.64, "polarisation_of_plasmon_and_onset": "across c", "lowest_plasmon_eV": 13.33, "interband_onset_eV": null, "reflectance_percent": {"450 nm": 60, "550 nm": 64, "633 nm": 65, "650 nm": 64}, "permittivity_at_633_nm": {"ε1": -8.3, "ε2": 29}, "interband_ε2": {"0.5 eV": 20, "0.75 eV": 21, "1 eV": 25, "1.25 eV": 29, "1.5 eV": 31, "2 eV": 27, "3 eV": 12, "5 eV": 5.6}, "plasmonic_quality_−ε1/ε2_at_633_nm": 0.29, "colour_CIELAB": {"L*": 84, "a*": 0, "b*": 4, "C*": 4}, "sunlight_absorbed_by_an_opaque_piece_percent": 37, "daylight_through_a_10_nm_film_percent": 20, "width_of_hyperbolic_range_eV": 0.0, "absorption_of_a_small_sphere_in_water_um2_per_um3": {"400 to 700 nm": 16, "700 to 1350 nm": 4.6}, "mean_interband_ε2_from_800_to_2500_nm": 25}, "ground_state": {"method": "r²SCAN", "program": "dft", "energy_above_hull_meV_per_atom": 85, "magnetic_order": "none"}, "notes_on_the_results": {"notes": ["The free electrons' plasma energy is 5.02 eV (5.6 across c and 3.6 along c). The plasmon is given for light polarised across c, where the crystal conducts best. With the transitions between bands, the lowest plasmon lies at 13.33 eV, where that polarisation's ε₁ rises through zero and ε₂, with the free electrons' part, is 0.59.", "Up to 8 eV, the mean ε₂ of the transitions between bands has a local peak of 31 at 1.5 eV. For light polarised across c, the ε₂ of the transitions between bands is already over 1 at 0.3 eV, the lowest energy that is looked at, so no onset is given. A clear window, in which it stays under 1 just above the plasmon, is looked for only where the plasmon lies under 5 eV.", "The absorption of a small sphere of it in water has no strong, clear peak between 0.5 and 5 eV, but rises to 95 μm² per μm³ by 5 eV. The sphere's plasmon needs ε₁ near −3.5 and a small ε₂.", "From 0.70 eV to 1.64 eV, ε₁ is negative for one polarisation and positive for another. But to count as hyperbolic it has to be larger in size than ε₂ in both, and no such range is 0.05 eV wide. Within that stretch it comes nearest at 0.86 eV, where ε is −16 + 25i across c and 15 + 24i along c."]}, "run_times": {"this_property": ["r²SCAN single point with independent-particle optics (7 atoms, 500 k-points, 85 bands, k·p interpolation between the k-points): 69 s on 4 vCPUs (Intel Xeon)."]}}